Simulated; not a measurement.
{"formula": "V2GaC", "space_group": "P6_3/mmc", "property": "dilute substitutional solute", "of": {"solute": "As"}, "method": {"name": "r²SCAN supercell, relaxed in a fixed cell and corrected for its strain", "program": "dft", "known_error": "In pure non-magnetic metals, plain r²SCAN missed 22 measured heats of solution by 0.13 eV on average and up to 0.5, 32 changes of volume by 0.6 Å³ and up to 3.8, with transition metals' the worst, and 18 bindings with a vacancy by 0.07 eV and up to 0.2, and all three heats at saturation were 0.3 to 0.7 eV too high; no compound was checked."}, "notes": ["One atom of As took the place of one of Ga or C or V in a supercell of 96 atoms that repeats every 10.1 Å, and the atoms were relaxed in the fixed cell. Each of three unlike sites was calculated."], "structure": {"cell": {"a": 2.916, "c": 12.786}, "sites": [["V", "4f", "1/3", "2/3", 0.586], ["Ga", "2c", "1/3", "2/3", 0.25], ["C", "2a", 0, 0, 0]], "relaxed_in": "r²SCAN", "starting_structure": "a calculated one from the Materials Project"}, "values": {"replaces": "Ga", "heat_of_solution_from_its_element_eV": -0.55, "chemical_potential_of_the_replaced_atom_for_that_heat_from_its_element_eV": -0.66, "heat_of_solution_at_saturation_eV": 0.39, "change_of_volume_Å3_per_solute_atom": -0.8}, "ground_state": {"method": "r²SCAN", "program": "dft", "energy_above_hull_meV_per_atom": 0, "magnetic_order": "none"}, "notes_on_the_results": {"notes": ["Its heat of solution on Ga is −0.55 eV, counted from black As (space group Cmce, not its usual form), so dissolving it gives off heat. That is for the growth of the host that favours the solute most, with a chemical potential, counted from the element at 0 K, of −0.66 eV for Ga, in equilibrium with solid V₂C from the Materials Project. The heat would be 2.55 eV on C and 4.01 eV on V, in the growth that favours each. So those differences needn't be site preferences. The As prefers the site of Ga to that of C by 3.21 eV where the host is grown poorest in Ga, the site of Ga to that of C by 2.76 eV where it is poorest in C, and the site of Ga to that of C by 3.75 eV where it is poorest in V. At saturation the heat on Ga is 0.39 eV, with chemical potentials, counted from the elements at 0 K, of −0.59 eV for As and −0.31 eV for Ga, in equilibrium with solid GaAs from the Materials Project, solid V₆C₅ from the Materials Project and solid VAs from the Materials Project. The higher the heat at saturation, the less dissolves.", "With the As on Ga, relaxing moves the nearest atoms: 6 V by 0.05 Å inwards; 6 Ga by 0.10 Å outwards. The As stays on the site, and as nearest neighbours has 6 V at 2.64 Å and 6 Ga at 3.01 Å. By the cell's stress and the host's bulk modulus, each atom of As would shrink the crystal by 0.8 Å³, or 7% of a mean atom's volume. This state has no moments, and no run started with one on the solute.", "On C the As would change the volume by +14.0 Å³, and has 6 V at 2.25 Å. On V it would change the volume by +7.2 Å³, ends 0.92 Å off the site, and has 3 Ga at 2.46 Å and 3 C at 2.71 Å.", "No site between the atoms was calculated. Each cell was relaxed again after the As had been pushed 0.3 Å off its place, so that no symmetry could hold it. That gained no more than 0.02 eV. A lower form may still have been missed. Zero-point motion and the entropy of vibrations are left out."]}, "run_times": {"this_property": ["Choice of a supercell: 3 s on 16 vCPUs (AMD EPYC).", "r²SCAN single point (8 atoms, 2,160 k-points): 11 s on 4 vCPUs (Intel Xeon 6975P-C).", "r²SCAN single point, 2 runs (8 atoms, 2,160 k-points): 15 to 16 s each on 4 vCPUs (AMD EPYC).", "r²SCAN single point, 6 runs (96 atoms): from 82 s (3×3×3 k-mesh, spin-polarised) to 2.9 min (180 k-points) on 16 vCPUs (AMD EPYC), summing to 12 min.", "r²SCAN relaxation in a fixed cell, 9 runs (96 atoms, 3×3×3 k-mesh): from 40 s (4 steps) to 6.4 min (9 steps) on 16 vCPUs (AMD EPYC), summing to 22 min.", "Together these used 9.0 vCPU-hours.", "Its runs, timed or not, include those on the perfect crystal, but not any shared ones behind its elements' energies and its competing phases."]}}